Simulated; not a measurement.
{"guest": "Ga", "face": "NiAl(110)", "about": "Ga in place of Ni, from the face inwards. That bears on whether it gathers at the face of a growing film of NiAl, or is buried in it. The face was cut from the crystal with a = 2.88 Å, with Al and Ni outermost.", "method": "Plane-wave PAW DFT in VASP 6.6.1, with its usual datasets at 450 eV. rev-vdW-DF2 made the structures, from the proposals of the learned potential PET-MAD. RPBE, BEEF-vdW and r²SCAN+rVV10 are single points on those, with all lengths scaled to each one's own lattice. The face is an ideal one, in a small cell with no other defect, and energies are electronic unless they say otherwise. The slab is Al36Ni36, 10.3 Å thick with its lowest 24 atoms held, in a cell of 0.70 nm² by 23.7 Å. Its k-mesh is 3×3 for structures and 4×4 shifted for energies, which are extrapolated from a Gaussian smearing of 0.2 eV, and have a dipole correction. The slab's runs have no spin, and each state was tested for a magnet from one start in rev-vdW-DF2. Against rev-vdW-DF2's, lengths are +1.3% in RPBE, +0.7% in BEEF-vdW, -0.7% in r²SCAN+rVV10. The guest is counted from GaH3 less 3/2 H2, in the gas, and the atom that it replaces from ferromagnetic solid Ni, which needn't be in equilibrium with this compound.", "search": "One Ni atom was replaced in each of 3 of its planes. At each site, PET-MAD relaxed 32 starts up to 1.5 Å off the site, and DFT the lowest one or two that stayed within 2.4 Å of it and left the other atoms on theirs. Any structure in which whole planes of the film had slid was set aside, even if lower, since these values are for the unfaulted film. The guest may be lower between the atoms, on top of the face, or where a neighbour has filled the site, none of which is sought here, and nor is any barrier.", "known_errors": ["Our check against measurements, mostly quoted ones, had only lone atoms in pure metals, with no halogen and only two on a lattice site. It added the interstitials' zero-point energies. For the deepest H's energy against the enthalpy of solution in the bulk, in 14 cases (H), rev-vdW-DF2 was off by a mean 0.11 eV (24% of their mean size), and by 21% in the changes between them, which met our mark. The first figure is 42% in RPBE, 52% in BEEF-vdW and 23% in r²SCAN+rVV10. For the face's state against the deepest, beside the enthalpy of segregation, in 15 cases (C, S, Si and H), rev-vdW-DF2 was off by a mean 0.29 eV (23% of their mean size), and by 56% in the changes between them, which missed our mark. The first figure is 25% in RPBE, 25% in BEEF-vdW and 30% in r²SCAN+rVV10. Those on a lattice site were off by 0.70 eV (50%) and 0.75 eV (79%), against measurements that we had marked beforehand as weak.", "In random samples, the differences between a case's states and tops moved by a mean 0.01 eV (1% of their mean size) and at most 0.10 eV, in 174 cases, with two more k-points each way in rev-vdW-DF2. Lone atoms' formation energies then moved by a mean 0.01 eV (1% of their mean size) and at most 0.14 eV, in 171 cases. The Bader charges' grid wasn't tested.", "Our DFT code, a second code with its own datasets, differed on the energies between states and tops by a mean 0.02 eV (1% of their mean size) and at most 0.14 eV, in 122 cases, and in r²SCAN+rVV10 by a mean 0.02 eV (1% of their mean size) and at most 0.15 eV, in 122 cases. It didn't repeat the formation energies.", "On lattice sites, a larger slab moved those differences in rev-vdW-DF2 by a mean 0.11 eV (13% of their mean size) and at most 0.53 eV, in 18 cases, and the formation energies by a mean 0.09 eV (5% of their mean size) and at most 0.59 eV, in 20 cases.", "Between the atoms, a larger slab moved those differences in rev-vdW-DF2 by a mean 0.08 eV (4% of their mean size) and at most 0.37 eV, in 9 cases, and the formation energies by a mean 0.05 eV (4% of their mean size) and at most 0.20 eV, in 9 cases.", "With three times the starts, on the same potential, 1 of 119 states and 1 of 15 tops were new or over 0.05 eV lower."], "sites": [{"site_under_the_outermost_atoms_Å": 0.2, "the_guest_lies": "beside or over the vacancy, rather than in it", "formation_energy_eV": {"rev-vdW-DF2": -1.22, "RPBE": -0.89, "BEEF-vdW": -1.05, "r²SCAN+rVV10": -1.3, "range": "0.41 eV, 37% of their mean size", "signs": "agree"}, "energy_over_that_at_4.2_Å_eV": {"rev-vdW-DF2": -1.65, "RPBE": -1.59, "BEEF-vdW": -1.63, "r²SCAN+rVV10": -1.66, "range": "0.07 eV, 4% of their mean size", "signs": "agree"}, "in_rev-vdW-DF2": {"move_off_the_site_Å": 0.81, "height_over_the_clean_face's_outermost_atoms_Å": 0.61, "nearest_neighbours_Å": {"Al": [2.65, 2.65, 2.67, 2.67, 3.05, 3.06], "Ni": [2.9, 2.9]}, "bader_charge_e": -0.64, "largest_move_of_a_film_atom_Å": 0.12, "it_and_its_neighbours_Å": "Ga 0.00 0.00 0.61; Al 1.51 2.08 -0.02; Al -1.51 -2.08 -0.02; Al -2.51 0.65 -0.03; Al 2.50 -0.66 -0.03; Ni -0.94 2.63 -0.15; Ni 0.94 -2.64 -0.15; Al -0.47 1.32 -2.10; Al 0.47 -1.32 -2.10"}}, {"site_under_the_outermost_atoms_Å": 2.1, "the_guest_lies": "in the site", "formation_energy_eV": {"rev-vdW-DF2": -0.03, "RPBE": 0.31, "BEEF-vdW": 0.16, "r²SCAN+rVV10": -0.07, "range": "0.38 eV, 267% of their mean size", "signs": "differ"}, "energy_over_that_at_4.2_Å_eV": {"rev-vdW-DF2": -0.46, "RPBE": -0.39, "BEEF-vdW": -0.41, "r²SCAN+rVV10": -0.43, "range": "0.07 eV, 17% of their mean size", "signs": "agree"}, "in_rev-vdW-DF2": {"move_off_the_site_Å": 0.26, "height_over_the_clean_face's_outermost_atoms_Å": -1.89, "nearest_neighbours_Å": {"Al": [2.58, 2.58, 2.6, 2.6, 2.67, 2.67, 2.72, 2.72], "Ni": [2.6, 2.6, 2.85, 2.86, 3.08, 3.08]}, "bader_charge_e": -0.84, "largest_move_of_a_film_atom_Å": 0.31, "it_and_its_neighbours_Å": "Ga 0.00 0.00 -1.89; Al -1.48 -2.11 -2.12; Al 1.48 2.11 -2.12; Al 2.49 -0.70 -2.12; Al -2.49 0.70 -2.12; Ni -1.86 -0.66 -0.19; Ni 1.86 0.66 -0.19; Al -0.52 1.45 0.29; Al 0.52 -1.45 0.29; Al 0.49 -1.37 -4.19; Al -0.49 1.37 -4.19; Ni 0.95 -2.68 -2.13; Ni -0.95 2.68 -2.13; Ni 1.94 0.69 -4.18; Ni -1.94 -0.69 -4.18"}}, {"site_under_the_outermost_atoms_Å": 4.2, "the_guest_lies": "in the site", "formation_energy_eV": {"rev-vdW-DF2": 0.43, "RPBE": 0.7, "BEEF-vdW": 0.58, "r²SCAN+rVV10": 0.36, "range": "0.34 eV, 66% of their mean size", "signs": "agree"}, "in_rev-vdW-DF2": {"move_off_the_site_Å": 0.09, "height_over_the_clean_face's_outermost_atoms_Å": -4.07, "nearest_neighbours_Å": {"Al": [2.58, 2.58, 2.6, 2.6, 2.6, 2.6, 2.62, 2.63], "Ni": [2.77, 2.77, 2.85, 2.86, 2.94, 2.94]}, "bader_charge_e": -1.07, "largest_move_of_a_film_atom_Å": 0.18, "it_and_its_neighbours_Å": "Ga 0.00 0.00 -4.07; Al -1.47 -2.12 -4.15; Al 1.47 2.12 -4.15; Al 0.50 -1.43 -1.96; Al -0.51 1.43 -1.96; Al 2.50 -0.71 -4.15; Al -2.50 0.71 -4.15; Al 0.50 -1.39 -6.24; Al -0.50 1.40 -6.24; Ni 1.88 0.66 -2.15; Ni -1.88 -0.66 -2.15; Ni 0.96 -2.69 -4.11; Ni -0.96 2.69 -4.11; Ni -1.92 -0.68 -6.19; Ni 1.92 0.68 -6.19"}}], "run_times": ["rev-vdW-DF2 single points on a crystal at several volumes in VASP, 2 runs (1 to 2 atoms): 356 to 381 s each on 16 vCPUs (AMD EPYC).", "RPBE single points on a crystal at several volumes in VASP, 2 runs (1 to 2 atoms): 28 to 41 s each on 16 vCPUs (AMD EPYC).", "BEEF-vdW single points on a crystal at several volumes in VASP, 2 runs (1 to 2 atoms): 380 to 385 s each on 16 vCPUs (AMD EPYC).", "r²SCAN+rVV10 single points on a crystal at several volumes in VASP, 2 runs (1 to 2 atoms): 86 to 106 s each on 16 vCPUs (AMD EPYC).", "a search with the learned potential PET-MAD, 4 runs (72 atoms): 40 to 65 s each on 16 vCPUs (AMD EPYC, Intel Xeon).", "rev-vdW-DF2 relaxation of a slab in VASP, with the learned potential PET-MAD choosing the steps, 5 runs (72 atoms): 557 to 964 s each on 16 vCPUs (AMD EPYC, Intel Xeon).", "rev-vdW-DF2 single point on a slab in VASP, with Bader's charges by critic2, 4 runs (72 atoms): 453 to 717 s each on 16 vCPUs (AMD EPYC, Intel Xeon).", "RPBE, BEEF-vdW and r²SCAN+rVV10 single points on a slab in VASP, 4 runs (72 atoms): 3,701 to 5,081 s each on 16 vCPUs (AMD EPYC, Intel Xeon).", "rev-vdW-DF2 test for spin in VASP, 4 runs (72 atoms): 1,270 to 2,174 s each on 16 vCPUs (AMD EPYC, Intel Xeon).", "rev-vdW-DF2 relaxation of a molecule, and its single points in four functionals, in VASP, 2 runs (2 to 4 atoms): 132 to 321 s each on 16 vCPUs (AMD EPYC)."]}